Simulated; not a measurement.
{"formula": "AlAsS3", "space_group": "C2/m", "property": "refractive index and optical absorption", "method": {"name": "r²SCAN+rVV10 by independent particles, moved to HSE06's gap, without excitons, local fields, phonons or spin–orbit coupling", "program": "dft", "known_error": "In our tests on 54 crystals with direct gaps over 1.2 eV, it missed the refractive index measured below the gap by 3% on average, while Abbe numbers were about a quarter too high, and absorption near the edge was often only half the measured."}, "notes": ["Local fields would lower the index and the absorption most for light polarised perpendicular to its chains.", "The onsets share the error of HSE06's gap. In our tests on 150 semiconductors to which it gave 1 to 4 eV, HSE06 missed the measured gap by 0.3 eV on average, and was up to about 1 eV too narrow in ionic ones.", "Coordinates of k are in the reciprocal axes of the conventional cell.", "The remaining notes are on the crystal's structure and ground state.", "The gap in r²SCAN+rVV10 is typically 20 to 30% too narrow, by our tests."], "caution": "The crystal's structure or ground state is in some doubt; see the notes after the results.", "values": {"refractive_index_at_long_wavelengths": 2.39, "electronic_permittivity": 5.7, "refractive_index_at_589_nm": 2.53, "refractive_index_at_589_nm_by_polarisation": {"at 5° from c": 2.31, "nearly perpendicular to the bc plane": 2.63, "along b": 2.64}, "birefringence_at_long_wavelengths": 0.295, "birefringence_at_589_nm": 0.327, "abbe_number": null, "onset_of_direct_absorption_at_1_per_μm_eV": 2.65, "onset_above_band_gap_eV": 0.41, "onset_of_direct_absorption_at_10_per_μm_eV": 3.5, "direct_absorption_at_589_nm_per_μm": 0, "efficiency_of_an_ideal_solar_cell_0.5_μm_thick_by_direct_absorption_percent": 9.5}, "structure": {"cell": {"a": 16.665, "b": 3.334, "c": 9.587, "beta": 119.71}, "sites": [["Al", "4i", 0.163, 0, 0.4068], ["As", "4i", 0.4462, 0, 0.2513], ["S", "4i", 0.136, 0, 0.922], ["S", "4i", 0.2969, 0, 0.3947], ["S", "4i", 0.4272, 0, 0.7863]], "relaxed_in": "r²SCAN+rVV10", "starting_structure": "a calculated one from the Alexandria database"}, "ground_state": {"method": "r²SCAN+rVV10", "program": "dft", "energy_above_hull_meV_per_atom": 91, "magnetic_order": "none"}, "notes_on_the_results": {"notes": ["Every transition is moved up by 0.61 eV, which makes the least direct gap 2.24 eV, as in HSE06. That is also its band gap.", "The transition across r²SCAN+rVV10's least direct gap, at the zone-boundary point k = (1, 0, −0.5), is forbidden or nearly so: its Kane energy 2|p|²/m is under 0.01 eV. The first transition at that point whose mean Kane energy is 1 eV or more lies 2.59 eV higher.", "Direct absorption that is under 1 per μm, but can still matter in a thick piece, begins at the least direct gap of 2.24 eV.", "Some polarisation reaches 1 per μm at 2.40 eV, and at 2.84 eV all of them do, a spread of 0.44 eV. The first polarisation lies at 3° from c and the last at 8° from a, 49° apart. In between, the strongest absorption falls back to 1.7 per μm, at 2.76 eV.", "Up to 9 eV, the mean ε₂, smoothed by 0.1 eV, has peaks of 8.1 at 5.7 eV and 9.1 at 7.8 eV.", "The mean index rises by 0.1366 from 656 to 486 nm, for an Abbe number of 11.2, which doesn't count, since the crystal absorbs at or near those wavelengths.", "Sunlight (AM1.5G) offers 10.0 mA/cm² above the band gap of 2.24 eV, of which a film 500 nm thick on a mirror, with no reflection at its front, absorbs 5.4. With only the radiative loss of a perfect absorber with that gap, a film's efficiency would be 9.5%.", "The remaining notes are on the crystal's structure and ground state.", "The crystal's relaxation moved far from the starting structure.", "Another structure of this formula, one from Alexandria in space group C2/m too but with its atoms arranged differently, lies 41 meV per atom below the crystal."]}, "run_times": {"this_property": ["HSE06 single point with band energies (10 atoms, 48 k-points, bands at 4 k-points): 14 s on 16 vCPUs (AMD EPYC).", "r²SCAN+rVV10 single point with independent-particle optics (10 atoms, 81 k-points, 80 bands, k·p interpolation between the k-points): 26 s on 4 vCPUs (AMD EPYC).", "r²SCAN+rVV10 single point with independent-particle optics (10 atoms, 81 k-points, 1 k-point for the optics, 18 empty bands): 20 s on 4 vCPUs (AMD EPYC).", "Together these used 6.8 vCPU-minutes."]}}